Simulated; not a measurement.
{"subject": "Diffusion of one Co adatom on Co(0001) with Al in a quarter of its top layer", "series": ["Adatoms on Co(0001) with Al in a quarter of its top layer, in which the adatom changes", "Co adatoms on Co(0001), with a solute in a quarter of its top layer, in which the solute changes"], "substrate": "The cell has Al₄Co₆₀ and one adatom, in 10.06 × 10.06 Å at 60°, and is 22.0 Å high. It was cut from the hcp crystal (a = 2.516 Å in RPBE, and r²SCAN+rVV10's c/a of 1.626), with close-packed rows along x, and its lowest 32 atoms are held. The added element's arrangement is a chosen model, p(2×2), and wasn't compared with others, such as mixed, clustered or misfitted ones. In RPBE the slab's moments of over 0.3 μB are all parallel. The clean slab was relaxed in each semilocal method, also from one random shake, which found nothing lower by over 0.02 eV. No other reconstruction was tried, whatever the real face does.", "method": {"RPBE": "Plane-wave PAW in the DFT code, with a cutoff of 420 eV (the middle of a smooth one), 3 × 3 k-points centred on Γ, Gaussian smearing of 0.15 eV extrapolated to zero, and a dipole correction. Spin is collinear, with a free moment. Each site and saddle is converged to 0.03 eV/Å on DFT's own forces, and each saddle's DFT curvature along its path is negative or nearly zero, unless a doubt says otherwise. Forces had an SCF tolerance of 1e-6 eV an atom, which is looser than the default. Each energy had the default, and the program's search for lower electronic states. In a magnetic slab that search keeps the order of the slab's moments.", "r²SCAN+rVV10": "Converged in the same way at its own lattice constant (-2.1%), with a cutoff of 510 eV. RPBE's points didn't give its barriers, so it had a search of its own, from those paths.", "search": "The learned potential PET-OMat-S v1.0.0, corrected to this case's 16 RPBE points, proposed the structures. From 10 unlike places it found 2 sites and traced 1 path between sites, and 5 exchanges with one surface atom, of which DFT followed the lowest if it came within about 0.6 eV of the hops. Every energy here is DFT's, but which sites a saddle joins, and the stability of each point in other directions, rest on that corrected potential. An exchange that DFT didn't follow can still end far below the adatom's lowest site.", "left_out": "The energies have no zero-point or thermal part, and no spin–orbit coupling. The cell is neutral, and the surface has no defects but those named."}, "known_errors": ["No measurement on a strained, capped, alloyed or partly covered metal was compared. Against 87 measured barriers on flat faces, mostly of metals, r²SCAN+rVV10's median error is 26% (0.08 eV), more often too high than too low, which misses our mark of 20%. Between cases that share an adatom or a substrate and differ by over 0.1 eV, it has the right order in 169 of 186 pairs, with a mean error of 47% of the mean difference. The measurements have errors too, and those of different laboratories sometimes differ severalfold. On the 67 that all three have, the median errors are 25% in r²SCAN+rVV10, 26% in PBEsol and 19% in RPBE.", "Against 26 measured adsorption energies of metal atoms, nearly all on metals, r²SCAN+rVV10's median error is 26% (0.53 eV; always guessing the measured median gives 15%), and it binds too strongly in 21. That misses our mark of 10%.", "A harder search from other starts, begun on another potential, was made for 24 random cases of this sort. It changed none of 31 barriers by over 0.03 eV, and 2 more had a value in only one of the searches. Rearranged structures are only met by chance, and it met one over 0.1 eV below the usual search's lowest in 1 of those cases. In one its lowest site was 1.6 eV (20%) higher.", "In 15 random cases on flat metals, two more layers with a finer k-mesh and more vacuum changed barriers by a mean of 0.01 eV (2% of their mean size) and at most 0.03 eV, and adsorption energies by a mean of 0.04 eV (1% or less of their mean size) and at most 0.14 eV. In 1 case the larger cell gave no barrier. In one more the two cells' lowest sites were unlike structures, 2.8 eV apart.", "In 11 random cases on flat metals, a wider cell changed barriers by a mean of 0.01 eV (3% of their mean size) and at most 0.07 eV, and adsorption energies by a mean of 0.04 eV (1% of their mean size) and at most 0.11 eV. In one more the two cells' lowest sites were unlike structures, 1.1 eV apart."], "meanings": "An adsorption energy is from the clean slab and the free atom, and is negative where the atom binds. A barrier for hopping is the highest saddle on the lowest route that was found from the adatom's lowest site to a copy of it, less that site's energy. A structure counts as rearranged, and not as a site, if an atom of the slab has left its place, or if the adatom lies over 2 Å below where it would touch the slab from above (by covalent radii).", "energies_eV": {"barrier for hopping, in the easiest direction": {"RPBE": 0.647, "r²SCAN+rVV10": 0.664}, "adsorption energy": {"RPBE": -3.475, "r²SCAN+rVV10": -3.866}}, "rates_per_second": {"about": "At 25, 100, 250 and 400 °C, for crossing one copy of that saddle from the site that its barrier counts from, by transition-state theory with no tunnelling or recrossing. Every method takes RPBE's prefactors, which treat the adatom alone, on a held slab, as a quantum harmonic oscillator. The prefactors haven't been checked against measurements, and an error of 0.1 eV in a barrier changes a rate 49-fold at 25 °C and 5.6-fold at 400 °C.", "hopping, in the easiest direction": {"prefactor": "2.9e12, 2.9e12, 2.9e12, 2.9e12 (from vibrations of 3.4, 3.4 and 6.7 THz at the site, and 4.1 and 6.4 THz across the saddle)", "RPBE": "3.3e1, 5.2e3, 1.7e6, 4.1e7", "r²SCAN+rVV10": "1.7e1, 3.1e3, 1.1e6, 3.0e7"}}, "routes_in_RPBE": {"barrier for hopping, in the easiest direction": "Routes of this height span the whole plane. On the corrected potential one of them has 2 moves, of 2.9 and 2.9 Å, and advances by (-5.0, 0.0) Å."}, "sites_and_saddles_in_RPBE": {"lowest site": {"place": "an hcp hollow (above an atom of the second layer)", "nearest_neighbours_A": "3 Co at 2.28", "height_over_the_clean_slab's_outermost_atom_A": 1.42, "most_displaced_atom_of_the_slab": "Co, by 0.07 Å", "adatom's_Bader_charge_e": 0.04, "adatom's_Hirshfeld_moment_muB_along_the_top_layer's": 2.17, "change_in_the_work_function_eV": -0.4, "atoms_around_the_adatom_A": "Co 0.00 0.00 0.00; Co 1.32 -0.76 -1.70; Co 0.00 1.52 -1.70; Co -1.32 -0.76 -1.70; Al 2.50 1.44 -1.40; Al 0.00 -2.89 -1.40; Al -2.50 1.44 -1.40; Co 0.00 0.00 -3.70"}, "saddle of the hop": {"energy_over_the_lowest_site_eV": 0.647, "place": "0.4 Å from a bridge", "nearest_neighbours_A": "1 Co at 2.16, 1 Al at 2.37", "height_over_the_clean_slab's_outermost_atom_A": 1.51, "most_displaced_atom_of_the_slab": "Al, by 0.15 Å", "adatom's_Bader_charge_e": -0.27, "adatom's_Hirshfeld_moment_muB_along_the_top_layer's": 1.98, "change_in_the_work_function_eV": -0.42, "adatom's_rough_share_of_the_motion_along_the_path": 0.92, "atoms_around_the_adatom_A": "Co 0.00 0.00 0.00; Co -1.00 -0.01 -1.91; Al 1.73 0.00 -1.62; Co 0.36 -2.13 -1.70; Co 0.37 2.12 -1.71; Co -2.16 2.17 -1.81; Co -2.17 -2.21 -1.81; Al -3.42 -0.01 -1.51; Co 0.37 0.71 -3.80; Co 2.92 2.19 -1.82; Co 2.90 -2.22 -1.83; Co -0.89 -1.48 -3.82"}, "other site 1": {"energy_over_the_lowest_site_eV": 0.082, "place": "an fcc hollow (above no atom of the second layer)", "nearest_neighbours_A": "3 Co at 2.29", "height_over_the_clean_slab's_outermost_atom_A": 1.45, "most_displaced_atom_of_the_slab": "Co, by 0.08 Å", "adatom's_Bader_charge_e": 0.04, "adatom's_Hirshfeld_moment_muB_along_the_top_layer's": 2.17, "change_in_the_work_function_eV": -0.41, "atoms_around_the_adatom_A": "Co 0.00 0.00 0.00; Co 1.31 0.76 -1.72; Co 0.00 -1.51 -1.72; Co -1.31 0.76 -1.72; Al 2.50 -1.44 -1.41; Al 0.00 2.88 -1.41; Al -2.50 -1.44 -1.41; Co 1.26 -0.73 -3.73; Co 0.00 1.46 -3.73; Co -1.26 -0.73 -3.73"}}, "in_the_other_searches": {"r²SCAN+rVV10": {"lowest site": {"place": "an fcc hollow (above no atom of the second layer)", "nearest_neighbours_A": "3 Co at 2.28", "size_of_the_adatom's_moment_muB": 2.28}, "saddle of the easiest hop": {"place": "0.6 Å from the site atop an atom", "nearest_neighbours_A": "1 Co at 2.16, 1 Al at 2.45", "size_of_the_adatom's_moment_muB": 2.06}}}, "clean_surface": {"work_function_eV": {"RPBE": 4.57, "r²SCAN+rVV10": 4.69}, "top_layer's_d_band_centre_from_the_Fermi_level_eV": {"RPBE": {"Co": -1.39}}, "largest_Hirshfeld_moment_of_an_atom_muB": {"RPBE": 1.82, "r²SCAN+rVV10": 1.86}}, "free_atom": {"moment_muB": {"RPBE": 3.0, "r²SCAN+rVV10": 3.0}}, "run_times": ["r²SCAN+rVV10 relaxation of a bulk metal in the DFT code (2 atoms): 14 s on 8 vCPUs (AMD EPYC).", "r²SCAN+rVV10 relaxation of a clean slab (64 atoms): 313 s on 16 vCPUs (AMD EPYC).", "RPBE relaxation of a bulk metal in the DFT code (2 atoms): 13 s on 8 vCPUs (AMD EPYC).", "RPBE relaxation of a clean slab, 2 runs (64 atoms): 34 to 230 s each on 16 vCPUs (AMD EPYC, Intel Xeon).", "search for sites and paths on the learned potential PET-OMat-S v1.0.0 (65 atoms): 183 s on 8 vCPUs (AMD EPYC).", "RPBE single points that steer the search in the DFT code, 5 runs (65 atoms): 57 to 144 s each on 16 vCPUs (AMD EPYC, AMD EPYC 9755, Intel Xeon).", "search for sites and paths on the learned potential PET-OMat-S v1.0.0, corrected to the DFT points so far, 4 runs (65 atoms): 164 to 265 s each on 8 vCPUs (AMD EPYC).", "RPBE points that settle a minimum, and its search for lower states, in the DFT code, 2 runs (65 atoms): 264 to 282 s each on 16 vCPUs (Intel Xeon, Intel Xeon 6975P-C).", "RPBE points that settle a saddle, and its search for lower states, in the DFT code (65 atoms): 408 s on 16 vCPUs (Intel Xeon).", "RPBE single point of a clean slab, with the search for lower states, in the DFT code (64 atoms): 155 s on 16 vCPUs (AMD EPYC).", "RPBE states of a free atom in the DFT code (1 atoms): 30 s on 8 vCPUs (AMD EPYC).", "RPBE single points for the adatom's vibrations in the DFT code, 2 runs (65 atoms): 349 to 371 s each on 16 vCPUs (Intel Xeon).", "r²SCAN+rVV10 single point of a clean slab, with the search for lower states, in the DFT code (64 atoms): 683 s on 16 vCPUs (Intel Xeon).", "r²SCAN+rVV10 states of a free atom in the DFT code (1 atoms): 152 s on 8 vCPUs (AMD EPYC).", "r²SCAN+rVV10 points that settle a minimum, and its search for lower states, in the DFT code, 2 runs (65 atoms): 529 to 561 s each on 16 vCPUs (Intel Xeon, Intel Xeon 6975P-C).", "r²SCAN+rVV10 points that settle a saddle, and its search for lower states, in the DFT code (65 atoms): 3,039 s on 16 vCPUs (Intel Xeon).", "r²SCAN+rVV10 single points that steer the search in the DFT code, 4 runs (65 atoms): 271 to 475 s each on 16 vCPUs (AMD EPYC, AMD EPYC 9755, Intel Xeon)."]}